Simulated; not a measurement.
{"case": "Se in place of Si at the interface of Al(001) on Si(001)", "method": "The results below are calculated by density functional theory, and not measured. Each follows the name of its functional. The learned potential PET-MAD relaxed 178 starting structures. From its lowest and displacements of the best, r²SCAN in our DFT code (PAW, 500 eV, Gaussian smearing of 0.1 eV) relaxed 20 to 0.02 eV/Å on a shifted 3×3 k-mesh, and gave the listed sites' values on 6×6. The slab has a dipole correction. Its two ends are held, at the distance that PET-MAD's relaxation or else the clean cell gave, unless r²SCAN's stress across it was over 0.3 GPa and so reset that. HSE06, also in our DFT code, ran on the whole cell at r²SCAN's structures. Its value is its difference from r²SCAN on 4×4, added to r²SCAN's. Taking that on 3×3 instead moves the energies and shifts that are given by up to 0.06 eV. For 2 of HSE06's sites our DFT code warned that a state with a gap or unpaired electrons might lie lower, which wasn't pursued. Band edges are the bulk crystal's in the same functional, placed in the cell by the potential at its atoms. For the lower density, only each region's lowest site, and any undistorted rival of a distorted one, were relaxed again by r²SCAN in a wider cell, with spin where they had it and values on 2×2. The meshes leave a change of under about 0.03 eV between the densities unresolved. A site has spin only where a moment is given. Nothing has spin–orbit coupling.", "check_against_measurements": "This method failed its check against measurements: r²SCAN missed 14 segregation and partition energies at silicides and germanides by 0.46 eV (root mean square), against 0.28 eV for guessing zero, though nearly all of those rest on one study each and about half weren't at equilibrium. Its shifts at the lowest site missed 22 measured changes in the effective barrier, mostly at unknown densities of dopant, by 0.26 eV, against 0.29 eV for guessing no change, and had the right sign for only 11 of the 15 that were 0.1 eV or more. No measurement tested the segregation energy from the semiconductor's interior, which site is lowest, the barriers themselves, or any value in HSE06 or at the lower density.", "numerical_checks": "In 24 cases at contacts, r²SCAN single points in VASP came within 0.08 eV of our DFT code's for one segregation energy each and any shift, and a finer k-mesh moved those by up to 0.04 eV. A longer search found no lower site for that energy but for a form of Se in Si that only a dense sheet can take. A slab thinner by a fifth moved four dopants' energies at one contact by up to 0.07 eV from the semiconductor's interior and 0.13 eV from the metal's.", "limits": "This is one ordered interface at 0 K, with one dopant atom in each cell. It has no steps, dislocations, vacancies, clusters or second phases, which can dominate a real sample, and nothing tests whether so much of the dopant would dissolve.", "interface": "Calculated figures here are r²SCAN's, unless another method is named. Al (fcc, space group Fm-3m, with a = 3.99 Å before straining) is laid with its (001) face on Si(001), and its [1 0 0] direction along the semiconductor's [1 1 0]. The semiconductor has r²SCAN's own lattice, and the contact is strained to fit it, by −3.6% both along that direction and across it. That leaves it under a mean compression of 4.2 GPa, which a relaxed film lacks. That stress raises a dopant's energy inside the contact by about 0.13 eV for each 5 Å³ that it adds, and does the opposite for one that shrinks the crystal. This orientation was picked because it fits a small cell, and needn't be the one in which a real film grows. The Si ends in a plane of 4 Si. The next plane has 4 Al, and the one over it 8 Al. The bonds from the semiconductor to the contact, up to 1.2 times the sum of the covalent radii, are 8 Si–Al of 2.47 Å. The slab has 28 Å of the semiconductor under 14 Å of the contact. The contact's far face is held on the strained crystal's sites, and is bare. Hydrogen closes every bond of the semiconductor's far face. The learned potential PET-MAD searched over where the contact begins and how the two lie, with single atoms of Al added or removed, and r²SCAN relaxed 10 of its lowest structures. The lowest of those was taken. Short anneals with that potential then found no lower arrangement of the same atoms. The search may have missed a lower structure, and kept only abrupt ones, so any mixing or further reaction of the two crystals is left out. The structure wasn't compared with a measured one.", "definitions": "The segregation energy is that of the cell with Se on the lowest site found at the interface, less that with it on the lowest found in one side's interior, both in place of Si. It is negative where the dopant prefers the interface, which reaches from about 3.7 Å under the boundary to 3.8 Å over it. The boundary is the height at which Si, below, meets Al. The energies in sites count from that lowest site at the interface. Every cell is neutral and has one dopant, so in an interior too the dopants form a sheet. Its carriers can pass to the other side, 1 to 2 nm away, so that reference isn't a bulk crystal's at a set Fermi level. The shift is the doped cell's barrier for electrons less the clean cell's, from the electrostatic potential at the deep atoms of each side, so that it includes any band bending in the first 1 to 2 nm. The barrier for holes changes by as much the other way. A barrier lies between the Fermi level and a band edge of bulk Si, and is negative where the Fermi level is in that band. Se was also tried in place of Al or as an interstitial, with DFT only where the potential put that near the lowest. Sites that replace different atoms are compared at the chemical potentials that the crystals Si and Al set.", "warnings": ["Some of these results are doubtful; see the notes after them."], "dopant_density_in_1e14_per_cm2": 1.69, "segregation_energy_eV": {"from the interior of Si": {"r2SCAN": -2.37, "HSE06": -2.6}}, "electron_barrier_shift_eV": {"r2SCAN": -0.36, "HSE06": -0.45}, "lowest_site_at_the_interface": {"relaxed_in": "r2SCAN", "place": "the first atomic layer of Si", "sort": "in place of Si", "height_over_the_boundary_A": -0.9, "neighbours": "2 Si at 2.47 Å and 2 Al at 2.61 Å", "replaces_atom": 81}, "barriers_eV": {"r2SCAN": {"clean": {"for electrons": 0.63, "for holes": 0.15}, "doped": {"for electrons": 0.27, "for holes": 0.51}}, "HSE06": {"clean": {"for electrons": 0.87, "for holes": 0.28}, "doped": {"for electrons": 0.42, "for holes": 0.73}}}, "at_a_lower_density_in_r2SCAN": {"dopant_density_in_1e14_per_cm2": 0.42, "segregation_energy_eV": {"from the interior of Si": -2.47}, "electron_barrier_shift_eV": -0.07, "neighbours_at_the_interface": "2 Si at 2.45 Å and 2 Al at 2.58 Å"}, "over_all_sorts_of_site_in_r2SCAN": {"lowest_sort": {"at the interface": "in place of Si", "inside Si": "in place of Si", "inside Al": "in place of Al"}, "segregation_energy_eV": {"from the interior of Si": -2.37, "from the interior of Al": -1.82}, "electron_barrier_shift_eV": -0.36}, "sites": [{"relaxed_in": "r2SCAN", "place": "the interior of Si", "sort": "in place of Si", "height_over_the_boundary_A": -15.8, "neighbours": "4 Si at 2.55 to 2.58 Å", "replaces_atom": 43, "counts_as_the_interface": false, "energy_eV": {"r2SCAN": 2.37, "HSE06": 2.6}, "raises_the_upper_ends_levels_against_the_lowers_by_eV": {"r2SCAN": 0.71}}, {"relaxed_in": "r2SCAN", "place": "the sixth atomic layer of Si", "sort": "in place of Si", "height_over_the_boundary_A": -7.6, "neighbours": "4 Si at 2.51 to 2.61 Å", "replaces_atom": 49, "counts_as_the_interface": false, "energy_eV": {"r2SCAN": 2.18}, "raises_the_upper_ends_levels_against_the_lowers_by_eV": {"r2SCAN": 0.63}}, {"relaxed_in": "r2SCAN", "place": "the third atomic layer of Si", "sort": "in place of Si", "height_over_the_boundary_A": -3.5, "neighbours": "4 Si at 2.48 to 2.60 Å", "replaces_atom": 79, "counts_as_the_interface": true, "energy_eV": {"r2SCAN": 1.65, "HSE06": 1.71}, "electron_barrier_shift_eV": {"r2SCAN": -0.58, "HSE06": -0.76}}, {"relaxed_in": "r2SCAN", "place": "the first atomic layer of Si", "sort": "in place of Si", "height_over_the_boundary_A": -0.9, "neighbours": "2 Si at 2.47 Å and 2 Al at 2.61 Å", "replaces_atom": 81, "counts_as_the_interface": true, "energy_eV": {"r2SCAN": 0.0, "HSE06": 0.0}, "electron_barrier_shift_eV": {"r2SCAN": -0.36, "HSE06": -0.45}}, {"relaxed_in": "r2SCAN", "place": "the interior of Al", "sort": "in place of Al", "height_over_the_boundary_A": 6.5, "neighbours": "12 Al at 2.70 to 3.17 Å", "replaces_atom": 122, "counts_as_the_interface": false, "energy_eV": {"r2SCAN": 1.87}}, {"relaxed_in": "r2SCAN", "place": "the interior of Al", "sort": "in place of Al", "height_over_the_boundary_A": 7.2, "neighbours": "12 Al at 2.74 to 3.14 Å", "replaces_atom": 117, "counts_as_the_interface": false, "energy_eV": {"r2SCAN": 1.82}}], "change_in_an_electrons_potential_energy": {"about": "In r²SCAN, with the dopant on that lowest site: the median over the other atoms in slices of 4 Å, against the deep atoms of Si.", "height_over_the_boundary_A": [-29, -25, -21, -18, -15, -11, -6, -2, 2, 6, 10, 14], "eV": [0.0, 0.0, 0.0, 0.0, 0.0, -0.01, -0.02, -0.02, 0.33, 0.35, 0.36, 0.36]}, "structures": {"about": "Cartesian positions in Å, both relaxed in r²SCAN. The doped one has the lowest site at the interface, and began from PET-MAD's relaxed structure. Atoms count from 1.", "cell": [[7.6993, 0.0, 0.0], [0.0, 7.6993, 0.0], [0.0, 0.0, 58.7949]], "boundary_z": 37.15, "held_atoms": [1, 2, 9, 10, 17, 18, 25, 26, 33, 34, 35, 36, 37, 38, 39, 40, 120, 121, 125, 126, 130, 131, 135, 136, 140, 141, 145, 146, 150, 151, 155, 156], "clean": ["Si 3.554 3.855 7.652", "Si 3.903 5.779 8.937", "Si 5.823 1.931 10.297", "Si 5.786 3.855 11.657", "Si 0.012 0.006 13.018", "Si 0.014 1.931 14.380", "Si 1.939 5.780 15.741", "Si 1.939 0.006 17.103", "Si 3.555 0.004 7.651", "Si 3.902 1.929 8.937", "Si 5.823 5.780 10.297", "Si 5.786 0.006 11.657", "Si 0.012 3.856 13.018", "Si 0.014 5.780 14.379", "Si 1.939 1.931 15.741", "Si 1.939 3.855 17.103", "Si 7.404 3.855 7.652", "Si 0.053 5.780 8.937", "Si 1.974 1.931 10.297", "Si 1.937 3.856 11.657", "Si 3.861 0.006 13.018", "Si 3.864 1.931 14.380", "Si 5.789 5.780 15.741", "Si 5.788 0.006 17.103", "Si 7.404 0.006 7.652", "Si 0.053 1.931 8.937", "Si 1.973 5.780 10.297", "Si 1.936 0.006 11.657", "Si 3.861 3.856 13.018", "Si 3.864 5.780 14.380", "Si 5.789 1.931 15.741", "Si 5.788 3.856 17.103", "H 2.081 3.857 7.451", "H 4.120 3.857 6.278", "H 2.081 0.005 7.449", "H 4.121 0.006 6.278", "H 0.270 3.855 6.278", "H 5.930 3.857 7.451", "H 5.930 0.009 7.452", "H 0.269 0.007 6.278", "Si 3.864 3.855 18.464", "Si 3.864 5.780 19.826", "Si 5.788 1.931 21.188", "Si 5.788 3.856 22.549", "Si 0.014 0.006 23.911", "Si 0.014 1.931 25.272", "Si 1.939 5.780 26.633", "Si 1.939 0.006 27.994", "Si 3.863 3.856 29.355", "Si 3.864 0.006 18.464", "Si 3.864 1.931 19.826", "Si 5.788 5.781 21.188", "Si 5.788 0.006 22.549", "Si 0.014 3.856 23.911", "Si 0.014 5.781 25.272", "Si 1.939 1.931 26.633", "Si 1.939 3.856 27.994", "Si 3.863 0.006 29.355", "Si 0.014 3.856 18.464", "Si 0.014 5.780 19.826", "Si 1.939 1.931 21.188", "Si 1.939 3.856 22.549", "Si 3.863 0.006 23.911", "Si 3.863 1.931 25.272", "Si 5.788 5.780 26.633", "Si 5.788 0.006 27.994", "Si 0.014 3.856 29.355", "Si 0.014 0.006 18.464", "Si 0.014 1.931 19.826", "Si 1.939 5.780 21.188", "Si 1.939 0.006 22.549", "Si 3.863 3.856 23.911", "Si 3.863 5.781 25.272", "Si 5.788 1.931 26.633", "Si 5.788 3.856 27.994", "Si 0.014 0.006 29.355", "Si 3.863 5.781 30.716", "Si 5.788 1.931 32.077", "Si 5.788 3.856 33.435", "Si 0.014 0.006 34.800", "Si 0.014 1.931 36.151", "Si 3.863 1.931 30.716", "Si 5.788 5.781 32.077", "Si 5.788 0.006 33.435", "Si 0.014 3.856 34.800", "Si 0.014 5.781 36.151", "Al 5.788 1.931 37.675", "Al 3.863 1.932 39.678", "Al 1.939 1.932 41.800", "Al 1.939 0.007 39.633", "Al 0.014 0.007 41.748", "Al 5.788 5.781 37.675", "Al 3.863 5.781 39.678", "Al 1.939 5.781 41.800", "Al 1.938 3.856 39.633", "Al 0.014 3.856 41.748", "Si 0.014 5.780 30.716", "Si 1.939 1.931 32.077", "Si 1.939 3.856 33.435", "Si 3.863 0.006 34.800", "Si 3.863 1.931 36.151", "Si 0.014 1.931 30.716", "Si 1.939 5.781 32.077", "Si 1.939 0.006 33.435", "Si 3.863 3.856 34.800", "Si 3.863 5.781 36.151", "Al 1.938 1.931 37.675", "Al 0.014 1.931 39.678", "Al 5.788 1.932 41.800", "Al 5.788 0.007 39.633", "Al 3.863 0.007 41.748", "Al 1.938 5.781 37.675", "Al 0.014 5.781 39.678", "Al 5.788 5.781 41.800", "Al 5.788 3.856 39.633", "Al 3.863 3.856 41.748", "Al 3.863 1.932 43.918", "Al 1.938 1.932 45.996", "Al 0.014 1.932 48.090", "Al 5.788 1.932 50.223", "Al 3.859 1.932 52.295", "Al 1.939 0.007 43.880", "Al 0.014 0.007 45.993", "Al 5.788 0.007 48.079", "Al 3.863 0.007 50.223", "Al 1.935 0.007 52.295", "Al 3.863 5.781 43.918", "Al 1.938 5.781 45.996", "Al 0.014 5.781 48.090", "Al 5.788 5.782 50.223", "Al 3.859 5.782 52.295", "Al 1.939 3.857 43.880", "Al 0.014 3.857 45.993", "Al 5.788 3.857 48.079", "Al 3.863 3.857 50.223", "Al 1.935 3.857 52.295", "Al 0.014 1.932 43.918", "Al 5.788 1.932 45.996", "Al 3.863 1.932 48.090", "Al 1.938 1.932 50.223", "Al 0.010 1.932 52.295", "Al 5.788 0.007 43.880", "Al 3.863 0.007 45.993", "Al 1.939 0.007 48.079", "Al 0.013 0.007 50.223", "Al 5.784 0.007 52.295", "Al 0.014 5.781 43.918", "Al 5.788 5.781 45.996", "Al 3.863 5.781 48.090", "Al 1.938 5.782 50.223", "Al 0.010 5.782 52.295", "Al 5.788 3.857 43.880", "Al 3.863 3.857 45.993", "Al 1.939 3.857 48.079", "Al 0.013 3.857 50.223", "Al 5.784 3.857 52.295"], "doped": ["Si 3.554 3.855 7.556", "Si 3.903 5.779 8.841", "Si 5.823 1.931 10.203", "Si 5.786 3.855 11.565", "Si 0.012 0.006 12.928", "Si 0.014 1.931 14.291", "Si 1.939 5.780 15.654", "Si 1.939 0.006 17.018", "Si 3.555 0.004 7.556", "Si 3.902 1.929 8.841", "Si 5.823 5.780 10.203", "Si 5.786 0.006 11.565", "Si 0.012 3.855 12.928", "Si 0.014 5.780 14.291", "Si 1.939 1.931 15.654", "Si 1.939 3.856 17.018", "Si 7.404 3.855 7.556", "Si 0.053 5.780 8.841", "Si 1.973 1.931 10.203", "Si 1.937 3.856 11.565", "Si 3.862 0.006 12.928", "Si 3.864 1.931 14.291", "Si 5.789 5.780 15.654", "Si 5.789 0.006 17.018", "Si 7.404 0.006 7.556", "Si 0.053 1.931 8.842", "Si 1.974 5.780 10.203", "Si 1.937 0.006 11.565", "Si 3.862 3.856 12.928", "Si 3.864 5.780 14.291", "Si 5.789 1.931 15.654", "Si 5.789 3.856 17.018", "H 2.081 3.857 7.355", "H 4.120 3.857 6.183", "H 2.081 0.005 7.354", "H 4.121 0.006 6.183", "H 0.270 3.855 6.183", "H 5.930 3.857 7.355", "H 5.930 0.009 7.356", "H 0.269 0.007 6.183", "Si 3.864 3.856 18.381", "Si 3.864 5.781 19.745", "Si 5.789 1.931 21.108", "Si 5.789 3.856 22.471", "Si 0.014 0.007 23.835", "Si 0.014 1.931 25.199", "Si 1.939 5.781 26.560", "Si 1.939 0.005 27.925", "Si 3.864 3.856 29.289", "Si 3.864 0.006 18.381", "Si 3.864 1.931 19.744", "Si 5.789 5.781 21.108", "Si 5.789 0.007 22.471", "Si 0.014 3.855 23.835", "Si 0.014 5.781 25.198", "Si 1.939 1.931 26.563", "Si 1.939 3.857 27.925", "Si 3.864 0.006 29.289", "Si 0.014 3.856 18.381", "Si 0.014 5.781 19.745", "Si 1.939 1.931 21.108", "Si 1.939 3.856 22.471", "Si 3.864 0.007 23.835", "Si 3.864 1.931 25.199", "Si 5.788 5.781 26.560", "Si 5.789 0.005 27.925", "Si 0.014 3.858 29.288", "Si 0.014 0.006 18.381", "Si 0.014 1.931 19.744", "Si 1.939 5.781 21.108", "Si 1.939 0.007 22.471", "Si 3.864 3.856 23.835", "Si 3.864 5.781 25.197", "Si 5.788 1.931 26.563", "Si 5.789 3.857 27.925", "Si 0.014 0.005 29.288", "Si 3.864 5.780 30.654", "Si 5.791 1.931 32.010", "Si 5.754 3.849 33.379", "Si 0.015 -0.120 34.667", "Se 0.014 1.931 36.044", "Si 3.864 1.931 30.650", "Si 5.791 5.781 32.021", "Si 5.753 0.013 33.379", "Si 0.014 3.982 34.668", "Si 0.013 5.781 36.207", "Al 5.724 1.931 37.731", "Al 3.863 1.932 39.820", "Al 1.932 1.931 41.812", "Al 1.942 0.003 39.633", "Al 0.013 0.004 41.734", "Al 5.751 5.781 37.682", "Al 3.863 5.781 39.746", "Al 1.929 5.781 41.812", "Al 1.941 3.860 39.633", "Al 0.013 3.859 41.734", "Si 0.014 5.781 30.655", "Si 1.936 1.931 32.010", "Si 1.974 3.849 33.379", "Si 3.864 0.004 34.789", "Si 3.863 1.931 36.140", "Si 0.014 1.931 30.647", "Si 1.937 5.781 32.021", "Si 1.975 0.013 33.379", "Si 3.864 3.858 34.788", "Si 3.863 5.781 36.136", "Al 2.002 1.931 37.731", "Al 0.013 1.931 39.700", "Al 5.794 1.931 41.812", "Al 5.784 0.002 39.633", "Al 3.863 -0.008 41.801", "Al 1.975 5.781 37.681", "Al 0.013 5.781 39.678", "Al 5.797 5.781 41.812", "Al 5.785 3.860 39.633", "Al 3.863 3.872 41.801", "Al 3.863 1.932 43.937", "Al 1.935 1.932 46.005", "Al 0.014 1.932 48.095", "Al 5.788 1.932 50.223", "Al 3.859 1.932 52.295", "Al 1.934 0.009 43.889", "Al 0.013 0.007 45.996", "Al 5.788 0.005 48.086", "Al 3.863 0.007 50.223", "Al 1.935 0.007 52.295", "Al 3.863 5.781 43.942", "Al 1.936 5.781 45.999", "Al 0.014 5.782 48.091", "Al 5.788 5.782 50.223", "Al 3.859 5.782 52.295", "Al 1.934 3.855 43.889", "Al 0.013 3.856 45.996", "Al 5.788 3.859 48.086", "Al 3.863 3.857 50.223", "Al 1.935 3.857 52.295", "Al 0.014 1.932 43.915", "Al 5.790 1.932 46.005", "Al 3.863 1.932 48.094", "Al 1.938 1.932 50.223", "Al 0.010 1.932 52.295", "Al 5.792 0.009 43.889", "Al 3.863 0.007 46.010", "Al 1.938 0.005 48.086", "Al 0.013 0.007 50.223", "Al 5.784 0.007 52.295", "Al 0.013 5.781 43.912", "Al 5.790 5.781 45.999", "Al 3.863 5.782 48.094", "Al 1.938 5.782 50.223", "Al 0.010 5.782 52.295", "Al 5.792 3.854 43.889", "Al 3.863 3.856 46.010", "Al 1.938 3.858 48.086", "Al 0.013 3.857 50.223", "Al 5.784 3.857 52.295"]}, "notes_on_the_results": {"warnings": ["In r²SCAN the fit leaves Al under a mean pressure of 4.2 GPa, which can move a misfitting dopant's energy there by tenths of an eV from a relaxed film's.", "A form of the main sites' sort that r²SCAN puts up to 0.2 eV lower was set aside, in which an atom beside Se bonds to one beside its copy in the next cell. Where such forms were tried in a wider cell of bulk-like Si, they didn't survive.", "In r²SCAN a site about halfway to the interior of Si differs from the like site there by −0.19 eV, so that reference depends on its depth or its neighbours."]}, "run_times": ["r²SCAN relaxation in our DFT code, 27 runs (156 to 157 atoms): 77 to 286 s each on 16 vCPUs (AMD EPYC).", "search of the dopant's sites with the learned potential PET-MAD (156 atoms): 466 s on 16 vCPUs (AMD EPYC).", "r²SCAN single point in our DFT code, 20 runs (1 to 156 atoms): 3 to 300 s each on 16 vCPUs (AMD EPYC).", "HSE06 single point in our DFT code, 7 runs (156 atoms): 153 to 306 s each on 32 vCPUs (AMD EPYC).", "HSE06 single point in our DFT code (156 atoms): 255 s on 16 vCPUs (AMD EPYC).", "r²SCAN relaxation in our DFT code, 7 runs (624 atoms): 364 to 746 s each on 60 vCPUs (AMD EPYC, Intel Xeon).", "r²SCAN single point in our DFT code, 3 runs (624 atoms): 280 to 485 s each on 32 vCPUs (AMD EPYC).", "r²SCAN band edges of a bulk crystal in our DFT code, 2 runs (2 atoms): 5 s each on 16 vCPUs (AMD EPYC).", "HSE06 band edges of a bulk crystal in our DFT code (2 atoms): 7 s on 16 vCPUs (AMD EPYC)."]}